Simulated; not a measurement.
{"material": "amorphous SiO₂/largely crystalline HfO₂ with an oxide layer of 75% Dy and 25% Al", "family": "dipole layers between amorphous silica and largely crystalline hafnia", "design": {"dopant": "Dy", "codopant": "Al", "share": 25}, "added_cations_1e14_per_cm2": {"Al": 1.81, "Dy": 5.44}, "method": "Learned potentials made this structure. NEP89 quenched the two films, and PET-MAD relaxed them, and then, with every mass set to 25 u, melted the middle of the stack at 5000 K, held it at 3200 K for 4.5 ps, cooled it to 1400 K in 9 ps and then to 100 K, and relaxed it. r²SCAN in our DFT code at 500 eV (PAW, Γ point, dipole correction) then relaxed it for up to 12 steps, towards 0.12 eV/Å. Atoms tagged 0 stayed where the potentials put them, and those tagged 2 moved as one body. The undoped stacks' and crystalline oxides' values were calculated beforehand in our DFT code, with the same PAW files. A threshold shift is the vacuum step of a blank, which is the same stack with a layer of HfO₂, less this stack's. The learned potential is poor for open 4f shells, so it melted Y in place of Dy, and only the DFT relaxation tells the two apart. There Dy is trivalent, with its 4f electrons held in the core, so their levels are left out of the gap.", "check_against_measurements": "This method missed its check: for six elements, differences between mean shifts were 0.32 V off, where 0.25 was allowed and predicting no change gives 0.44. That supports a large change's direction, and not its size. The other quantities are unchecked. Measured with Al alone, in other stacks: +40 mV for each 10¹⁴/cm² (Suarez-Segovia et al., IEEE Electron Device Letters), and +0.12 V for 0.56 nm of its oxide (Zheng et al., IEEE Transactions on Electron Devices, 2022). Measured with Dy alone, in other stacks: about −0.25 V from a 1 nm cap, of which an unknown share reached the interface (Van Elshocht et al., Journal of Vacuum Science and Technology B 27, 209, 2009).", "limits": "There is no silicon channel, gate metal or fixed charge, and the layer was put at the interface by hand. The potentials have no explicit long-range electrostatics. PET-MAD's energies favour large dipoles more than r²SCAN's do, so it probably exaggerates differences between layers. The slab's free faces can set its gap. The melt's height is fixed by an assumed volume for each oxide, which the added thickness mostly repeats.", "note": "This is one small glass. Its step scatters from glass to glass by 0.6 to 1.2 V, depending on the layer, so only the mean of many is a prediction. A state's shares are as our DFT code divides it among the atoms, and another division would give other shares.", "caution": "Some of these results are doubtful; see the notes after them.", "zero_of_the_shifts": "The blank only adds HfO₂ to HfO₂, which should shift nothing, yet its vacuum step lies 0.26 ± 0.05 V from that of the stack with no layer, for an unknown cause. So the zero of these shifts is unsure by about that much, and those from the blank were mostly more negative than the measured ones.", "threshold_shift_of_all_cells_V": {"mean": -0.287, "standard_error": 0.082, "cells": 128, "mean_from_the_stack_with_no_layer": -0.023}, "r2SCAN": {"vacuum_step_hafnia_less_silica_eV": -1.505, "slab_gap_eV": 4.209, "highest_filled_state_shares": {"Si": 0.01, "O": 0.95, "Hf": 0.01, "Dy": 0.02, "Al": 0.01}, "lowest_empty_state_shares": {"Si": 0.0, "O": 0.4, "Hf": 0.6, "Dy": 0.0, "Al": 0.0}, "threshold_shift_V": -0.023, "largest_force_left_eV_per_angstrom": 0.058, "dopants": {"Al": {"effective_coordination_number": 4.24, "oxygen_bond_angstrom": 1.826, "share_of_its_oxygens_on_Si": 0.11, "share_of_its_oxygens_on_Hf": 0.89}, "Dy": {"effective_coordination_number": 5.04, "oxygen_bond_angstrom": 2.238, "share_of_its_oxygens_on_Si": 0.62, "share_of_its_oxygens_on_Hf": 0.46}}, "Si_O_Si_bridges": 40, "oxygens_on_one_Si": 16, "O_O_bonds": 0}, "structure_from_the_learned_potentials": {"cell_angstrom": [10.5, 10.5, 29.0], "elements": "Si O O O O O O O O O Si O Si O O Si Si Si O O O O Si O O O O O Si O O Si O O O Si Si O O O O O O O O Si O Si O O Si Si Si O Si Si Si Si O O Si O O Si O O O Si O O Si O O O Hf Hf Hf O O Hf Hf O O O O Hf O O O Hf O O Hf O O O Hf O O Hf Hf Hf O Hf O O O O Hf O Hf O O O Hf Hf O O O O Hf O Hf O Hf O O O O Hf O O O O O O O Hf O O O O Hf Hf Dy O O O O O O Dy Dy O O Al O O Al Dy O Dy Dy O", "tags": "10111111100010110000100100100100111111000100100010111111100011001100011121121111111122221112121212122121122122222111212221212212122211211121122211111111111111111111", "positions_angstrom": [[9.107, 7.69, 16.353], [1.604, 3.578, 8.581], [9.022, 1.646, 9.541], [2.166, 7.721, 15.241], [8.035, 8.316, 11.645], [8.272, 9.622, 9.622], [4.789, 2.108, 12.581], [6.047, 4.558, 10.133], [5.518, 9.321, 10.706], [5.848, 6.997, 8.944], [1.526, 3.075, 7.048], [8.261, 9.441, 5.317], [8.819, 2.132, 13.136], [1.726, 1.472, 6.983], [9.976, 9.091, 16.522], [2.507, 10.45, 13.598], [8.939, 3.014, 5.963], [4.393, 4.19, 6.99], [9.164, 0.213, 7.44], [5.529, 4.785, 5.932], [0.422, 2.909, 10.853], [5.599, 0.946, 6.146], [9.341, 0.075, 5.823], [2.305, 1.291, 12.643], [7.541, 5.536, 7.502], [2.897, 3.779, 6.385], [3.002, 3.201, 10.879], [0.413, 10.182, 5.561], [8.28, 0.438, 8.761], [1.67, 9.184, 13.017], [4.138, 5.215, 8.223], [7.196, 8.347, 5.949], [0.597, 6.772, 13.453], [7.261, 1.875, 13.463], [0.817, 0.419, 10.035], [10.214, 1.47, 10.624], [1.288, 9.45, 9.463], [7.899, 7.64, 15.334], [1.435, 9.415, 7.801], [3.192, 10.084, 5.912], [8.231, 4.339, 5.26], [9.46, 1.098, 12.001], [5.116, 2.912, 7.686], [6.744, 0.899, 8.476], [8.543, 6.914, 9.588], [7.1, 5.345, 5.942], [7.702, 2.66, 6.987], [7.386, 6.855, 8.445], [2.816, 9.104, 9.96], [7.171, 6.848, 5.262], [1.649, 3.803, 10.177], [5.052, 5.652, 9.511], [3.519, 1.861, 11.631], [8.648, 3.651, 12.455], [4.257, 9.912, 9.781], [8.955, 8.338, 10.282], [6.461, 8.784, 11.979], [1.708, 10.411, 6.544], [7.702, 8.119, 7.479], [9.097, 1.572, 5.172], [4.487, 6.302, 12.276], [5.713, 7.402, 12.519], [4.488, 10.1, 8.142], [6.295, 1.896, 7.284], [0.089, 8.473, 10.107], [6.532, 9.565, 13.381], [5.653, 8.899, 5.967], [4.717, 10.113, 6.532], [10.487, 3.394, 6.474], [1.29, 5.253, 10.699], [1.888, 7.692, 13.607], [4.106, 6.209, 10.714], [4.677, 5.971, 23.828], [1.091, 5.957, 20.166], [10.228, 6.032, 18.458], [6.116, 9.474, 22.302], [10.175, 2.296, 18.324], [3.9, 4.092, 17.894], [3.794, 0.576, 18.32], [7.698, 0.681, 19.693], [2.493, 4.348, 19.479], [6.356, 0.737, 18.181], [0.934, 0.325, 18.233], [6.345, 5.953, 20.137], [2.235, 5.973, 23.777], [0.865, 2.473, 22.296], [9.927, 9.473, 23.828], [5.001, 0.724, 22.01], [4.968, 5.74, 16.2], [1.162, 2.435, 14.862], [1.684, 9.522, 20.305], [10.25, 7.723, 22.014], [5.197, 9.53, 18.086], [5.002, 7.722, 22.015], [3.581, 2.585, 19.835], [10.251, 4.224, 22.012], [2.336, 0.871, 19.682], [2.235, 2.474, 23.77], [8.848, 6.014, 19.987], [8.781, 4.222, 23.405], [6.118, 2.473, 22.306], [7.821, 4.184, 19.744], [9.927, 5.972, 23.828], [7.571, 7.681, 19.688], [8.878, 9.363, 19.712], [5.001, 4.222, 22.014], [2.277, 0.721, 21.814], [8.99, 0.711, 18.054], [0.866, 5.974, 22.302], [2.235, 9.477, 23.775], [3.529, 4.221, 23.402], [7.486, 2.476, 23.784], [7.529, 4.218, 21.821], [6.065, 7.651, 18.172], [5.216, 5.793, 18.286], [2.257, 7.686, 19.689], [7.529, 0.728, 21.821], [1.069, 2.55, 19.865], [7.528, 7.723, 21.82], [4.676, 9.472, 23.826], [3.529, 0.721, 23.4], [6.321, 2.413, 20.16], [6.115, 5.972, 22.304], [0.685, 4.16, 13.956], [3.53, 7.721, 23.403], [7.486, 9.476, 23.775], [3.642, 6.052, 19.583], [2.279, 4.224, 21.816], [0.671, 2.732, 16.68], [8.78, 7.722, 23.404], [9.929, 2.472, 23.825], [10.25, 0.722, 22.01], [0.688, 8.015, 18.448], [3.227, 6.927, 13.077], [4.676, 2.47, 23.828], [9.798, 1.937, 14.378], [2.826, 3.78, 15.254], [5.115, 2.382, 18.423], [7.486, 5.974, 23.777], [3.373, 8.488, 18.177], [8.827, 2.392, 19.963], [2.278, 7.722, 21.82], [0.866, 9.473, 22.3], [8.781, 0.722, 23.405], [5.626, 0.855, 14.493], [6.278, 9.439, 20.093], [6.422, 4.149, 18.272], [1.467, 5.099, 17.853], [5.172, 2.479, 16.23], [8.624, 7.426, 17.916], [9.324, 4.18, 18.262], [1.832, 9.321, 16.685], [10.369, 5.088, 12.268], [5.106, 5.017, 12.994], [3.929, 0.857, 10.43], [9.961, 9.648, 18.298], [5.426, 9.561, 16.131], [10.112, 6.395, 16.324], [4.319, 4.027, 16.08], [5.866, 7.827, 14.906], [1.875, 0.432, 15.044], [6.358, 3.576, 12.037], [1.44, 5.514, 15.521], [4.014, 10.06, 13.802]]}, "structure_after_r2SCAN": {"cell_angstrom": [10.5, 10.5, 29.0], "elements": "Si O O O O O O O O O Si O Si O O Si Si Si O O O O Si O O O O O Si O O Si O O O Si Si O O O O O O O O Si O Si O O Si Si Si O Si Si Si Si O O Si O O Si O O O Si O O Si O O O Hf Hf Hf O O Hf Hf O O O O Hf O O O Hf O O Hf O O O Hf O O Hf Hf Hf O Hf O O O O Hf O Hf O O O Hf Hf O O O O Hf O Hf O Hf O O O O Hf O O O O O O O Hf O O O O Hf Hf Dy O O O O O O Dy Dy O O Al O O Al Dy O Dy Dy O", "tags": "10111111100010110000100100100100111111000100100010111111100011001100011121121111111122221112121212122121122122222111212221212212122211211121122211111111111111111111", "positions_angstrom": [[9.003, 7.888, 15.996], [1.604, 3.578, 8.581], [9.014, 1.673, 9.508], [2.026, 7.899, 14.997], [8.005, 8.306, 11.614], [8.281, 9.628, 9.623], [4.753, 2.192, 12.487], [6.049, 4.597, 10.129], [5.51, 9.357, 10.628], [5.848, 6.997, 8.944], [1.526, 3.075, 7.048], [8.261, 9.441, 5.317], [8.78, 2.202, 13.05], [1.726, 1.472, 6.983], [9.855, 9.296, 16.156], [2.422, 10.564, 13.369], [8.939, 3.014, 5.963], [4.393, 4.19, 6.99], [9.164, 0.213, 7.44], [5.529, 4.785, 5.932], [0.417, 2.953, 10.816], [5.599, 0.946, 6.146], [9.341, 0.075, 5.823], [2.241, 1.43, 12.457], [7.541, 5.536, 7.502], [2.897, 3.779, 6.385], [3.02, 3.329, 10.803], [0.413, 10.182, 5.561], [8.28, 0.438, 8.761], [1.559, 9.327, 12.763], [4.138, 5.215, 8.223], [7.196, 8.347, 5.949], [0.51, 6.907, 13.181], [7.228, 1.927, 13.372], [0.791, 0.444, 9.993], [10.209, 1.513, 10.586], [1.276, 9.473, 9.456], [7.776, 7.79, 15.013], [1.435, 9.415, 7.801], [3.192, 10.084, 5.912], [8.231, 4.339, 5.26], [9.457, 1.144, 11.962], [5.116, 2.912, 7.686], [6.744, 0.899, 8.476], [8.553, 6.914, 9.582], [7.1, 5.345, 5.942], [7.702, 2.66, 6.987], [7.386, 6.855, 8.445], [2.799, 9.154, 9.979], [7.171, 6.848, 5.262], [1.627, 3.868, 10.149], [5.04, 5.666, 9.496], [3.507, 1.961, 11.506], [8.584, 3.699, 12.331], [4.237, 9.952, 9.759], [8.958, 8.346, 10.278], [6.434, 8.823, 11.899], [1.708, 10.411, 6.544], [7.702, 8.119, 7.479], [9.097, 1.572, 5.172], [4.42, 6.366, 12.215], [5.661, 7.451, 12.432], [4.488, 10.1, 8.142], [6.295, 1.896, 7.284], [0.089, 8.479, 10.097], [6.465, 9.66, 13.251], [5.653, 8.899, 5.967], [4.717, 10.113, 6.532], [10.487, 3.394, 6.474], [1.228, 5.327, 10.594], [1.785, 7.84, 13.364], [4.058, 6.228, 10.658], [4.559, 6.196, 23.459], [0.949, 6.16, 19.806], [10.1, 6.244, 18.099], [5.998, 9.699, 21.933], [10.048, 2.509, 17.961], [3.782, 4.324, 17.524], [3.646, 0.766, 17.984], [7.566, 0.913, 19.316], [2.36, 4.56, 19.11], [6.213, 0.948, 17.82], [0.772, 0.549, 17.905], [6.221, 6.171, 19.777], [2.118, 6.198, 23.408], [0.748, 2.698, 21.927], [9.81, 9.697, 23.459], [4.883, 0.948, 21.641], [4.875, 5.97, 15.876], [1.153, 2.607, 14.617], [1.565, 9.738, 19.939], [10.132, 7.948, 21.645], [5.059, 9.732, 17.806], [4.884, 7.947, 21.646], [3.441, 2.805, 19.454], [10.134, 4.448, 21.643], [2.184, 1.097, 19.321], [2.118, 2.698, 23.401], [8.721, 6.236, 19.631], [8.664, 4.446, 23.036], [6.001, 2.697, 21.938], [7.703, 4.401, 19.375], [9.81, 6.197, 23.459], [7.459, 7.893, 19.317], [8.74, 9.594, 19.332], [4.883, 4.446, 21.645], [2.159, 0.945, 21.446], [8.841, 0.942, 17.661], [0.749, 6.198, 21.933], [2.118, 9.701, 23.406], [3.411, 4.445, 23.033], [7.368, 2.7, 23.415], [7.411, 4.443, 21.452], [5.951, 7.851, 17.804], [5.081, 6.002, 17.974], [2.111, 7.886, 19.344], [7.411, 0.953, 21.452], [0.926, 2.778, 19.52], [7.41, 7.947, 21.451], [4.558, 9.697, 23.457], [3.412, 0.946, 23.031], [6.197, 2.636, 19.79], [5.998, 6.196, 21.935], [0.552, 4.298, 13.713], [3.412, 7.946, 23.034], [7.368, 9.701, 23.406], [3.511, 6.247, 19.264], [2.161, 4.449, 21.447], [0.727, 2.974, 16.444], [8.663, 7.947, 23.035], [9.812, 2.696, 23.456], [10.132, 0.947, 21.641], [0.558, 8.239, 18.101], [3.152, 7.05, 12.945], [4.559, 2.695, 23.46], [9.758, 2.078, 14.302], [2.765, 3.974, 14.896], [4.977, 2.594, 18.055], [7.368, 6.198, 23.408], [3.265, 8.662, 17.876], [8.704, 2.605, 19.599], [2.161, 7.947, 21.451], [0.748, 9.698, 21.931], [8.664, 0.947, 23.036], [5.541, 0.925, 14.306], [6.15, 9.654, 19.736], [6.302, 4.371, 17.915], [1.366, 5.37, 17.497], [5.074, 2.695, 15.91], [8.518, 7.645, 17.566], [9.204, 4.395, 17.894], [1.733, 9.499, 16.417], [10.203, 5.223, 12.045], [5.008, 5.095, 12.988], [3.92, 0.933, 10.335], [9.805, 9.877, 17.91], [5.248, 9.728, 15.868], [9.994, 6.589, 15.978], [4.258, 4.254, 15.7], [5.709, 7.918, 14.767], [1.812, 0.576, 14.809], [6.318, 3.669, 12.045], [1.341, 5.68, 15.214], [3.921, 10.14, 13.536]]}, "notes_on_the_results": {"known_limit": "Where our DFT code holds a lanthanide's 4f shell in the core, it uses pslibrary's PAW files with an added f projector. That projector was set by agreement with VASP, so a repeat in VASP isn't wholly independent. "}, "run_times": ["melt and quench of 2 cells with the learned potential PET-MAD, 64 runs (164 atoms): 2,226 to 5,604 s each on 4 vCPUs (AMD EPYC, Intel Xeon).", "r²SCAN relaxation in our DFT code, 128 runs (164 atoms): 126 to 999 s each on 16 vCPUs (AMD EPYC, Intel Xeon).", "HSE06 single point in our DFT code, 4 runs (164 atoms): 630 to 1,630 s each on 16 vCPUs (AMD EPYC, Intel Xeon)."]}